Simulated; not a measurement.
{"formula": "La3Ni4P4O2", "space_group": "I4/mmm", "property": "surface energy and work function", "of": {"face": "(1 1 14)", "termination": "P, with LaNi2P at 0.12 Å beneath it as cut"}, "method": {"name": "r²SCAN on a slab", "program": "dft", "known_error": "In our r²SCAN tests, work functions were 0.2 eV too low on average and up to 0.7 (37 faces of 16 crystals), and five elements' mean surface energies within 21% of measurement; compounds' are untested."}, "notes": ["The slab has no spin, so any moment that Ni would take up at the face is left out.", "The surface stress is rough: in our test on one face of a metal, it went from 0.8 to 1.9 N/m with the mesh and the thickness.", "The cut breaks 12.0 La–P (3.17 to 3.37 Å), 9.0 La–Ni (3.25 Å), 6.0 Ni–P (2.24 to 2.26 Å), 3.0 La–O (2.35 Å) and 1.5 La–La (3.96 Å) bonds per nm², for the two new faces together.", "The slab is bare and stoichiometric. A learned potential (PET-OMat) chose its cut, and r²SCAN relaxed it from the crystal's own positions, with its middle held. A reconstruction may have been missed, and no other thickness was tried."], "caution": "Some of these results are doubtful; see the notes after them.", "values": {"surface_energy_J_per_m2": null, "work_function_eV": 3.4, "tensile_surface_stress_averaged_over_directions_N_per_m": 0.4, "outer_atoms_move_out_from_slab_middle_A": {"P": -0.22}}, "structure": {"cell": {"a": 3.963, "c": 27.062}, "sites": [["La", "2a", 0, 0, 0], ["La", "4e", 0, 0, 0.297], ["Ni", "8g", 0, 0.5, 0.0951], ["P", "4e", 0, 0, 0.1338], ["P", "4e", 0, 0, 0.4451], ["O", "4d", 0, 0.5, 0.25]], "relaxed_in": "r²SCAN", "starting_structure": "a calculated one from the Open Quantum Materials Database", "slab": {"atoms": 91, "thickness_A": 11.1, "surface_cell": {"a": 5.6, "b": 23.83, "gamma": 90.0}}}, "ground_state": {"method": "r²SCAN", "program": "dft", "energy_above_hull_meV_per_atom": 11, "magnetic_order": "none"}, "notes_on_the_results": {"notes": ["Relaxed in a learned potential, the crystal would itself distort in this face's cell. That may have lowered the surface energy by up to 1.18 J/m², so it isn't given as a value. The slab's free planes may have distorted too, so its other values are less sure.", "Another cut of this face, which the learned potential puts about as low or lower, wasn't calculated to the end or failed a check."]}, "run_times": {"this_property": ["The learned potential PET-OMat, first guess at the structure, which DFT may not use (13 atoms): 8 s on 4 vCPUs (Intel Xeon).", "The learned potential PET-OMat, screening and relaxations of candidate slabs, 3 runs (at most 112 atoms): from 34 s (1 face) to 2.6 min (14 faces) on 16 vCPUs (AMD EPYC), summing to 3.9 min.", "r²SCAN relaxation in a fixed cell, 2 runs (cell with vacuum, 6 steps): 67 s (13 atoms, 100 k-points) and 4.0 min (26 atoms, 49 k-points) on 4 vCPUs (Intel Xeon).", "r²SCAN relaxation in a fixed cell, 6 runs (cell with vacuum): from 27 s (13 atoms, 100 k-points, 6 steps) to 14 min (78 atoms, 20 k-points, 9 steps) on 16 vCPUs, summing to 39 min.", "r²SCAN single point, 5 runs: from 67 s (13 atoms, 196 k-points, cell with vacuum) to 3.8 min (13 atoms, 1,008 k-points) on 4 vCPUs, summing to 12 min.", "r²SCAN single point, 7 runs: from 14 s (13 atoms, 196 k-points, cell with vacuum) to 7.5 min (78 atoms, 28 k-points, cell with vacuum) on 16 vCPUs, summing to 25 min.", "Together these used 19 vCPU-hours.", "These runs were for 8 cuts of its faces together."]}}